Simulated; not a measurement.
{"material": "amorphous Sn₃₈In₃₂Si₃₀ oxide", "nominal_atomic_percent": {"In": 11.27, "O": 64.79, "Si": 10.56, "Sn": 13.38}, "how_its_cells_were_made": "The learned potential PET-MAD-S 1.6 cooled 6 melts of about 100 atoms (starting temperature 3400 to 4100 K) at 76 to 91 K/ps, with its pressure corrected to DFT's, to 45% of their starting temperature, and then to 300 K in a few ps. VASP, in r²SCAN+rVV10 without spin, then relaxed each glass's atoms and volume at 0 K. Springs kept the hot anions from pairing. So fast a quench leaves more disorder than a real glass has, and the composition may really crystallise or unmix.", "cell": "Number 1 of 6. One cell's values scatter about the glass's.", "atoms_in_the_cell": {"In": 12, "O": 66, "Si": 11, "Sn": 13}, "structure": {"method": "A learned potential's quench, last relaxed in r²SCAN+rVV10 by our DFT code.", "cubic_cell_side_angstrom": 11.216, "positions_angstrom": {"In": [[4.66, 5.25, 9.53], [3.73, 7.89, 1.17], [7.25, 0.08, 5.21], [6.49, 6.37, 6.75], [10.13, 10.39, 7.47], [8.9, 7.91, 0.99], [0.91, 7.79, 3.16], [0.92, 3.05, 3.53], [6.98, 8.05, 3.67], [2.94, 6.98, 6.53], [9.28, 1.84, 2.79], [3.7, 0.93, 3.91]], "O": [[3.15, 10.43, 4.82], [10.41, 11.03, 9.56], [4.66, 0.67, 10.91], [7.87, 7.06, 5.29], [9.38, 3.61, 10.5], [9.65, 9.51, 5.4], [7.3, 4.36, 6.6], [7.41, 5.33, 9.68], [0.58, 2.24, 9.44], [9.67, 6.6, 10.43], [6.83, 4.51, 1.1], [3.6, 7.96, 10.15], [1.07, 0.77, 0.33], [10.2, 2.72, 4.54], [11.1, 7.22, 4.98], [2.26, 6.29, 0.99], [4.91, 4.32, 5.26], [5.01, 5.64, 2.59], [7.3, 6.91, 1.93], [4.37, 2.68, 7.36], [0.83, 4.42, 0.13], [5.7, 3.39, 9.59], [2.52, 8.49, 7.76], [7.58, 7.91, 10.31], [8.04, 10.68, 7.25], [3.53, 5.27, 7.72], [7.88, 10.99, 9.93], [5.52, 6.85, 8.54], [3.59, 10.98, 1.92], [5.3, 6.58, 0.18], [9.5, 1.07, 0.5], [10.13, 5.25, 6.08], [1.21, 3.01, 6.91], [2.92, 0.94, 8.79], [5.42, 1.24, 5.07], [4.88, 7.37, 5.79], [3.45, 4.24, 10.85], [1.57, 9.57, 10.03], [1.64, 1.09, 3.24], [2.57, 3.94, 2.16], [4.85, 2.39, 2.49], [7.36, 2.34, 3.08], [1.95, 8.89, 1.7], [8.34, 6.88, 7.89], [6.21, 9.61, 4.8], [7.8, 1.96, 5.89], [10.54, 8.43, 7.71], [0.45, 5.07, 3.69], [6.07, 0.2, 1.97], [2.58, 7.63, 4.43], [8.86, 8.72, 3.03], [10.82, 2.83, 1.93], [1.64, 5.42, 5.97], [9.54, 9.71, 0.47], [9.9, 2.6, 7.63], [6.27, 1.1, 8.22], [5.22, 9.4, 0.4], [6.89, 2.0, 0.46], [10.81, 7.12, 1.6], [4.98, 8.3, 2.83], [0.48, 0.55, 7.52], [8.9, 0.05, 3.75], [2.84, 3.02, 4.6], [5.92, 9.77, 8.64], [1.26, 6.96, 9.55], [0.01, 9.89, 3.17]], "Si": [[7.05, 10.92, 8.54], [2.21, 8.27, 9.3], [9.3, 10.97, 10.76], [6.33, 1.83, 1.96], [8.31, 6.64, 9.51], [0.25, 5.62, 5.16], [6.13, 5.88, 1.42], [2.39, 4.67, 0.72], [4.9, 10.92, 0.93], [0.22, 2.16, 7.81], [9.72, 9.86, 3.8]], "Sn": [[1.29, 0.22, 9.58], [4.21, 4.05, 3.38], [4.65, 1.7, 9.23], [2.94, 3.82, 6.51], [9.53, 7.56, 6.3], [10.85, 2.54, 11.21], [1.52, 10.83, 1.93], [9.13, 3.47, 6.06], [5.63, 8.32, 9.92], [7.44, 3.6, 10.67], [0.33, 6.4, 11.15], [4.23, 8.87, 4.56], [6.0, 2.8, 6.2]]}}, "density": {"method": "The volume that VASP's r²SCAN+rVV10 gave after the learned potential's quench.", "known_error": "It was 4% from the measured density (root mean square) in 45 oxide glasses and dense films.", "g_per_cm3": 5.04}, "thermal_conductivity": {"method": "Calculated by the harmonic theory of Allen and Feldman, in r²SCAN+rVV10 without spin, by our plane-wave PAW DFT code. That relaxed the cell's atoms again at its volume, to 0.003 eV/Å, and found its force constants by perturbation theory, at 500 eV and Γ. They were interpolated to 4×4×4 wavevectors, with the long-ranged forces of the Born charges. A mode's diffusivity sums its couplings to the others by the heat flux, and we gave that sum's delta function a Gaussian's standard deviation of 1.1 meV, which is four spacings of the lower half of the modes. The modes have Bose–Einstein statistics, and the structure is frozen at every temperature. Anharmonicity, the long free paths of sound waves, any electrons' heat and a film's interfaces are left out.", "known_error": "It usually reads low, and it failed its check on films. For about 55 bulk oxide glasses at room temperature, it gave a median 0.8 of the measured value, and 0.65 to 1.1 for eight in ten. About a quarter of those were measured as diffusivities, which we multiplied by our own heat capacities. For 19 oxide and nitride films the median was 0.8 too, but that range was 0.5 to 1.6, and it predicted the changes between one laboratory's films no better than assuming none. In–Zn and In–Ga–Zn oxides read 0.45 to 0.75, and no oxide of Hf or Zr could be checked. Other temperatures are nearly unchecked, and the cold values can be much lower still, as Si₃N₄'s was at 100 K.", "at_300_k_w_per_m_k": 0.614, "along_x_y_and_z_at_300_k_w_per_m_k": [0.692, 0.583, 0.567], "by_temperature_w_per_m_k": {"100 K": 0.376, "150 K": 0.476, "200 K": 0.539, "250 K": 0.583, "300 K": 0.614, "400 K": 0.655, "500 K": 0.678, "600 K": 0.693}}, "dielectric_response": {"method": "Perturbation theory in r²SCAN+rVV10 by our DFT code, on a shifted 2×2×2 mesh, with the ions' part from the harmonic modes at Γ. One soft mode can dominate that part in a cell.", "known_error": "These weren't themselves checked against measurements. In 356 oxide cells both constants were a median 2% above those of a method in VASP, whose static constant erred by about 25% against measured oxides. That one was 1.6 to 1.8 times too high for five of nine films with much La or Zr, and only 0.4 to 0.6 of the four highest measured constants, those of Nb₂O₅, SrTa₂O₆, LaLuO₃ and a bismuth borate.", "electronic_dielectric_constant": 3.41, "static_dielectric_constant": 9.91, "mean_born_charges_e": {"In": 3.26, "O": -1.91, "Si": 3.31, "Sn": 3.9}}, "run_times": ["r²SCAN+rVV10 relaxation, perturbation theory with a field and Allen–Feldman sums in our DFT code (102 atoms): 588 s on 16 vCPUs (AMD EPYC)."]}